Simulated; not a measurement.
{"formula": "C14H8ClCuN4", "space_group": "P2/c", "property": "spin–orbit splittings at the band edges", "method": {"name": "r²SCAN with spin–orbit coupling", "program": "dft", "known_error": "In our tests on 11 semiconductors with no atom heavier than tellurium, r²SCAN's split-off energies were typically 5% under the measured ones (in Carrier and Wei, arXiv:cond-mat/0403409), while its gaps are usually too narrow, and its spin splittings have had only one test against measurement (Sakano et al., arXiv:1205.3005)."}, "notes": ["The bands, and so the gap, were made self-consistent with spin–orbit coupling, with no atom moved.", "The crystal has an inversion, which with time reversal keeps every level twofold, so no band's spins are split.", "Coordinates of k are in the reciprocal axes of the conventional cell.", "The remaining notes are on the crystal's structure and ground state.", "r²SCAN binds monovalent Cu in halides too weakly against divalent Cu and the metal, by 0.3 to 0.5 eV for each Cu atom in our tests against measurement. So it makes the real CuCl, CuBr and CuI unstable, and halides with less Cu too stable.", "r²SCAN+rVV10 puts Cu's and Ag's filled d levels too high, so such a compound's gap is typically 0.6 to 1.1 eV too narrow, and can close."], "values": {"r²SCAN_gap_without_the_coupling_eV": 0.46, "r²SCAN_gap_with_the_coupling_eV": 0.45, "valence_top_at": "Γ", "conduction_bottom_at": "near k = (0.5, 0.17, 0)", "valence_spin_splitting_meV": 0, "valence_spin_splitting_coefficient_α_eV_Å": 0, "conduction_spin_splitting_meV": 0, "conduction_spin_splitting_coefficient_α_eV_Å": 0}, "structure": {"cell": {"a": 3.651, "b": 12.042, "c": 12.804, "beta": 93.16}, "sites": [["Cu", "2e", 0, 0.0066, 0.25], ["C", "4g", 0.0661, 0.2337, 0.198], ["C", "4g", 0.0776, 0.4379, 0.2006], ["C", "4g", 0.0795, 0.3737, 0.7015], ["C", "4g", 0.1484, 0.334, 0.1483], ["C", "4g", 0.2344, 0.131, 0.0571], ["C", "4g", 0.2889, 0.329, 0.0488], ["C", "4g", 0.3324, 0.2261, 0.0034], ["N", "4g", 0.1029, 0.1333, 0.1521], ["N", "4g", 0.1574, 0.4665, 0.6525], ["H", "4g", 0.1426, 0.2954, 0.6646], ["H", "4g", 0.2601, 0.0496, 0.022], ["H", "4g", 0.3571, 0.4049, 0.0088], ["H", "4g", 0.4339, 0.2167, 0.9259], ["Cl", "2f", 0.5, 0.8934, 0.25]], "relaxed_in": "r²SCAN+rVV10", "starting_structure": "a measured one from the Crystallography Open Database"}, "ground_state": {"method": "r²SCAN+rVV10", "program": "dft", "energy_above_hull_meV_per_atom": 221, "magnetic_order": "none"}, "notes_on_the_results": {"notes": ["Without the coupling, neither edge is a threefold level that lies clear of the other bands, so no split-off energy is given.", "The remaining notes are on the crystal's structure and ground state.", "Its volume ends 5% smaller than in the measured structure from which it began. The calculation leaves out thermal and zero-point expansion."]}, "run_times": {"this_property": ["r²SCAN single point, 2 runs (56 atoms): 9 s (16 k-points) and 20 s (90 k-points) on 16 vCPUs (AMD EPYC).", "r²SCAN single point with band energies, 3 runs (56 atoms, 40 k-points): from 17 s (bands at 26 k-points) to 31 s (bands at 104 k-points) on 16 vCPUs (AMD EPYC), summing to 71 s.", "r²SCAN+SOC single point with band energies (56 atoms, 32 k-points, with a search for the band edges over many further k-points): 41 s on 16 vCPUs (AMD EPYC).", "Together these used 38 vCPU-minutes."]}}